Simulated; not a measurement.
{"material": "HfB₂ on AlSb(110)", "family": "semiconductors under one contact", "design": {"semiconductor": "AlSb", "face": "(110)", "contact": "HfB2"}, "name": "HfB₂ on AlSb(110)", "semiconductor": "AlSb", "semiconductor_face": "(110)", "contact": "HfB2", "contact_structure": "AlB₂ type", "contact_space_group": "P6/mmm", "spin": "none, so any magnetic order is left out", "terminating_element": null, "segregated_element": null, "method": "Periodic cells of alternating semiconductor and contact, each with two interfaces and its own orientation of the contact, which takes the strain. The learned potential PET-MAD chose each cell's endings and arrangement. Our DFT code then relaxed all but the semiconductor's middle in r²SCAN (PAW, 480 eV). A barrier joins r²SCAN's Fermi level to the bulk's HSE06 band edges through the electrostatic potential in that middle, with spin–orbit coupling in the valence edge. It and the interface energy are means of the cell's two interfaces. The interface energy is against the bulk semiconductor and the strained contact, whose strain energy is the learned potential's, at the chemical potentials given, which are in the middle of any range that is left free, and against the pure element for any added atoms. That with no reservoir has each cell at the potentials that favour it least, of those that the two crystals allow. A relaxation has settled once its forces are under 0.12 eV/Å and the next step promises under 0.03 eV, or once they are under 0.35 eV/Å and two steps have gained under 0.03 eV.", "check_against_measurements": {"summary": "The calculated electron barriers were compared with 84 published values, for cleanly laid metals and a few silicides on 16 semiconductors, and their difference between two semiconductors under one contact was 0.42 eV off (root mean square), or 0.38 eV without two partly finished cases. Diamond, SiC, GaN and ZnO were then set aside, as their barriers had been 0.6 to 1.2 eV off in separate checks of changing the contact, and on the other eleven it was 0.30 eV off, against 0.58 eV for predicting none, with barriers that were 0.16 eV too low on average, and nearly 0.4 eV on ZnS, ZnTe and CdTe. The difference between two contacts on one III–V crystal was worse than predicting none, and so was that between two nitrides or other such compounds on Si or Ge. On Ge, counting a later comparison, six of the seven contacts that were calculated under 0.35 eV measure 0.49 to 0.60. The ordered alloys, InAs, GaSb, AlSb, AlP, BP, BAs, BeTe, CdSe, the polar faces of CdS, compound contacts on any of these but Si and Ge, hole barriers, interface energies and the effect of changing the face are unchecked.", "properties": {"electron barrier": {"bar": "missed, with an error in a change of 0.42 eV, against a bar of 0.40 and 1.50 for predicting no change, once two partly finished cases are counted", "least_change_taken_as_resolved": "0.45 eV"}}, "failed": {"a barrier's change between two contacts on one III–V crystal": "an error in a change of 0.22 eV, against a bar of 0.40 and 0.17 for predicting no change", "a barrier's change between two nitrides or other such compounds on Si or Ge": "an error in a change of 0.36 eV, against a bar of 0.40 and 0.26 for predicting no change"}}, "notes": ["every interface is clean and at 0 K; the search lets the outer 3 to 4 Å of each crystal mix, which for a reactive metal can take up most or all of the contact, as that may be only 11 Å thick", "the search is short and can miss the lowest arrangement, and the barriers have no image lowering or band bending", "the k-mesh is shifted to leave out the zone's centre, so states at a band's very edge aren't sampled; a negative barrier means that the Fermi level lies in the band, and its size is rough", "VASP supplied the band edges' small steps from the k-mesh to the true extrema, and the spin–orbit shift"], "electron_barrier_eV": 0.77, "hole_barrier_eV": 0.81, "hse06_band_gap_eV": 1.57, "interface_energy_J_per_m2": 2.17, "interface_energy_with_no_reservoir_J_per_m2": 2.99, "values_are": "means over the cells", "cells_without_a_result": 0, "barrier_standard_error_eV": 0.1, "barrier_standard_error_is": "from the 0.14 eV by which such a contact's cells usually scatter", "chemical_potentials_against_the_elements_eV": {"Al": -0.27, "Sb": -0.27, "Hf": -1.6, "B": -0.8}, "cells": [{"contact_face": "(10-11)", "contact_strains_percent": [-1.0, -1.5], "area_angstrom2": 54.0, "formula": "Al28B48Hf25Sb26", "electron_barrier_eV": 0.76, "hole_barrier_eV": 0.82, "interface_energy_J_per_m2": 2.43, "rough_electron_barriers_at_the_semiconductors_upper_and_lower_faces_from_the_field_in_its_middle_eV": [0.82, 0.69], "k_mesh": [4, 4, 1], "largest_force_eV_per_angstrom": 0.067, "relaxation_settled": true, "thickest_mixed_layer_angstrom": 0.3, "contact_atoms": 73, "contact_atoms_over_3.6_angstrom_from_the_semiconductors": 49, "structure_from_the_learned_potential": {"lattice_angstrom": [[0.0, 6.18, 0.0], [-8.74, 0.0, 0.0], [-3.86, -2.613, 41.965]], "species": ["B", "B", "B", "B", "Hf", "Hf", "Hf", "Hf", "B", "B", "B", "B", "B", "B", "B", "B", "Hf", "Hf", "Hf", "Hf", "B", "B", "B", "B", "Al", "Al", "Al", "Hf", "Sb", "Sb", "Sb", "Sb", "Al", "Al", "Al", "Al", "Sb", "Sb", "Al", "Al", "Sb", "Sb", "Al", "Al", "Sb", "Sb", "Al", "Al", "Sb", "Sb", "Al", "Al", "Sb", "Sb", "Al", "Al", "Sb", "Sb", "Al", "Al", "Sb", "Sb", "Al", "Al", "Sb", "Sb", "Sb", "Al", "Sb", "Al", "Al", "Sb", "Al", "Sb", "Sb", "Sb", "Al", "Al", "Al", "B", "B", "B", "B", "Hf", "Hf", "Hf", "Hf", "B", "B", "B", "B", "B", "B", "B", "B", "Hf", "Hf", "Hf", "Hf", "B", "B", "B", "B", "B", "B", "B", "B", "Hf", "Hf", "Hf", "Hf", "B", "B", "B", "B", "B", "B", "B", "B", "Hf", "Hf", "Hf", "Hf", "B", "B", "B", "B"], "cartesian_positions_angstrom": [[-6.891, 4.703, -17.116], [-6.894, 1.614, -17.113], [-2.518, 0.067, -17.103], [-2.518, 3.156, -17.101], [-4.985, 3.156, -16.772], [-4.981, 0.07, -16.765], [-0.613, 1.616, -16.754], [-0.612, 4.703, -16.745], [-7.435, 0.067, -16.418], [-3.062, 4.698, -16.41], [-7.435, 3.162, -16.408], [-3.065, 1.614, -16.402], [-4.207, 4.698, -15.044], [-8.574, 0.075, -15.013], [-4.206, 1.614, -15.013], [-8.558, 3.16, -14.935], [-6.68, 4.705, -14.627], [-6.698, 1.616, -14.601], [-2.326, 0.055, -14.589], [-2.309, 3.158, -14.545], [-0.378, 1.616, -14.342], [-4.781, 3.188, -14.308], [-4.778, 0.041, -14.297], [-0.407, 4.706, -14.271], [-4.328, 1.653, -12.84], [-4.137, 4.714, -12.789], [-8.494, 6.179, -12.765], [-8.512, 3.207, -12.47], [-1.986, 1.489, -11.744], [-6.518, 1.294, -11.453], [-4.349, 4.644, -10.008], [-0.082, 4.75, -9.925], [-6.599, 3.267, -9.658], [-2.206, 3.126, -9.61], [-4.376, 6.146, -7.717], [-8.707, 6.183, -7.644], [-6.539, 1.547, -7.624], [-2.177, 1.474, -7.568], [-2.185, 3.09, -5.463], [-6.555, 3.09, -5.463], [-4.37, 4.635, -5.463], [0.0, 4.635, -5.463], [0.0, 0.0, -3.278], [-4.37, 0.0, -3.278], [-2.185, 1.545, -3.278], [-6.555, 1.545, -3.278], [-6.555, 3.09, -1.092], [-2.185, 3.09, -1.092], [0.0, 4.635, -1.092], [-4.37, 4.635, -1.092], [-4.37, 0.0, 1.092], [0.0, 0.0, 1.092], [-6.555, 1.545, 1.092], [-2.185, 1.545, 1.092], [-2.185, 3.09, 3.278], [-6.555, 3.09, 3.278], [-4.37, 4.635, 3.278], [0.0, 4.635, 3.278], [0.0, 0.0, 5.463], [-4.37, 0.0, 5.463], [-2.185, 1.545, 5.463], [-6.555, 1.545, 5.463], [-6.578, 3.107, 7.609], [-2.177, 3.108, 7.628], [-4.381, 4.63, 7.662], [-8.74, 4.661, 7.688], [-2.164, 1.469, 9.757], [-4.417, 0.069, 9.793], [-6.577, 1.617, 9.812], [-8.699, 6.164, 9.921], [-2.239, 3.125, 11.798], [-4.368, 4.706, 11.968], [-6.531, 3.104, 12.048], [-0.03, 4.603, 12.15], [-6.634, 1.195, 13.839], [-3.027, 1.968, 14.194], [-3.326, 5.278, 14.384], [-0.259, 2.086, 14.767], [-0.404, 5.188, 14.797], [-8.457, 3.654, 16.285], [-4.146, 5.184, 16.35], [-8.499, 0.511, 16.359], [-4.122, 2.096, 16.366], [-2.192, 3.642, 16.616], [-6.568, 5.2, 16.622], [-6.563, 2.1, 16.62], [-2.172, 0.526, 16.64], [-4.694, 3.637, 16.927], [-4.676, 0.551, 16.956], [-0.287, 2.081, 17.02], [-0.302, 5.166, 17.069], [-5.789, 3.636, 18.418], [-5.788, 0.552, 18.419], [-1.425, 2.09, 18.436], [-1.432, 5.169, 18.455], [-8.251, 3.633, 18.781], [-3.881, 5.18, 18.782], [-8.25, 0.542, 18.784], [-3.876, 2.092, 18.796], [-6.339, 5.181, 19.121], [-6.34, 2.09, 19.129], [-1.982, 3.63, 19.139], [-1.977, 0.541, 19.141], [-3.081, 0.543, 20.574], [-3.083, 3.634, 20.574], [-7.448, 2.09, 20.57], [-7.449, 5.178, 20.569], [-5.54, 3.637, 20.92], [-5.54, 0.545, 20.921], [-1.171, 5.179, 20.931], [-1.171, 2.089, 20.927], [-3.629, 2.088, 21.284], [-3.629, 5.179, 21.284], [-7.996, 3.634, 21.281], [-7.996, 0.543, 21.282], [-4.726, 2.089, 22.713], [-4.726, 5.18, 22.711], [-0.354, 3.634, 22.707], [-0.354, 0.544, 22.706], [-7.18, 5.18, 23.062], [-7.179, 2.09, 23.059], [-2.813, 0.546, 23.066], [-2.814, 3.636, 23.062], [-5.271, 3.633, 23.424], [-5.272, 0.545, 23.424], [-0.904, 5.179, 23.417], [-0.901, 2.089, 23.416]]}, "structure_relaxed_in_r2scan": {"lattice_angstrom": [[0.0, 6.18, 0.0], [-8.74, 0.0, 0.0], [-3.882, -2.618, 42.014]], "species": ["B", "B", "B", "B", "Hf", "Hf", "Hf", "Hf", "B", "B", "B", "B", "B", "B", "B", "B", "Hf", "Hf", "Hf", "Hf", "B", "B", "B", "B", "Al", "Al", "Al", "Hf", "Sb", "Sb", "Sb", "Sb", "Al", "Al", "Al", "Al", "Sb", "Sb", "Al", "Al", "Sb", "Sb", "Al", "Al", "Sb", "Sb", "Al", "Al", "Sb", "Sb", "Al", "Al", "Sb", "Sb", "Al", "Al", "Sb", "Sb", "Al", "Al", "Sb", "Sb", "Al", "Al", "Sb", "Sb", "Sb", "Al", "Sb", "Al", "Al", "Sb", "Al", "Sb", "Sb", "Sb", "Al", "Al", "Al", "B", "B", "B", "B", "Hf", "Hf", "Hf", "Hf", "B", "B", "B", "B", "B", "B", "B", "B", "Hf", "Hf", "Hf", "Hf", "B", "B", "B", "B", "B", "B", "B", "B", "Hf", "Hf", "Hf", "Hf", "B", "B", "B", "B", "B", "B", "B", "B", "Hf", "Hf", "Hf", "Hf", "B", "B", "B", "B"], "cartesian_positions_angstrom": [[-6.877, 4.709, -17.123], [-6.872, 1.618, -17.121], [-2.5, 0.072, -17.099], [-2.497, 3.159, -17.102], [-4.963, 3.16, -16.769], [-4.968, 0.072, -16.759], [-0.588, 1.616, -16.757], [-0.589, 4.71, -16.754], [-7.423, 0.069, -16.44], [-3.046, 4.704, -16.421], [-7.42, 3.17, -16.422], [-3.052, 1.615, -16.417], [-4.187, 4.703, -15.038], [-8.548, 0.081, -15.001], [-4.181, 1.613, -14.988], [-8.551, 3.166, -14.947], [-6.663, 4.705, -14.636], [-6.674, 1.624, -14.618], [-2.292, 0.058, -14.563], [-2.285, 3.157, -14.552], [-0.343, 1.618, -14.359], [-4.761, 3.189, -14.314], [-4.752, 0.041, -14.312], [-0.387, 4.704, -14.291], [-4.338, 1.646, -12.82], [-4.115, 4.704, -12.805], [-8.522, 6.167, -12.767], [-8.487, 3.179, -12.503], [-1.971, 1.511, -11.736], [-6.54, 1.236, -11.441], [-4.398, 4.634, -10.01], [-0.151, 4.729, -9.925], [-6.67, 3.246, -9.705], [-2.263, 3.095, -9.608], [-4.404, 6.156, -7.726], [-8.735, 6.179, -7.66], [-6.572, 1.562, -7.632], [-2.21, 1.473, -7.546], [-2.185, 3.09, -5.463], [-6.555, 3.09, -5.463], [-4.37, 4.635, -5.463], [0.0, 4.635, -5.463], [0.0, 0.0, -3.278], [-4.37, 0.0, -3.278], [-2.185, 1.545, -3.278], [-6.555, 1.545, -3.278], [-6.555, 3.09, -1.092], [-2.185, 3.09, -1.092], [0.0, 4.635, -1.092], [-4.37, 4.635, -1.092], [-4.37, 0.0, 1.092], [0.0, 0.0, 1.092], [-6.555, 1.545, 1.092], [-2.185, 1.545, 1.092], [-2.185, 3.09, 3.278], [-6.555, 3.09, 3.278], [-4.37, 4.635, 3.278], [0.0, 4.635, 3.278], [0.0, 0.0, 5.463], [-4.37, 0.0, 5.463], [-2.185, 1.545, 5.463], [-6.555, 1.545, 5.463], [-6.567, 3.103, 7.612], [-2.162, 3.115, 7.628], [-4.374, 4.633, 7.653], [-8.725, 4.664, 7.683], [-2.14, 1.476, 9.739], [-4.388, 0.078, 9.787], [-6.557, 1.618, 9.806], [-8.681, 6.17, 9.924], [-2.206, 3.115, 11.778], [-4.318, 4.704, 11.946], [-6.488, 3.098, 12.041], [-0.006, 4.586, 12.144], [-6.673, 1.18, 13.829], [-3.044, 1.971, 14.185], [-3.338, 5.281, 14.375], [-0.261, 2.068, 14.773], [-0.422, 5.189, 14.793], [-8.474, 3.652, 16.301], [-4.16, 5.187, 16.348], [-8.504, 0.506, 16.36], [-4.157, 2.098, 16.369], [-2.193, 3.641, 16.598], [-6.567, 5.205, 16.614], [-6.566, 2.094, 16.633], [-2.184, 0.521, 16.623], [-4.692, 3.638, 16.923], [-4.669, 0.555, 16.972], [-0.295, 2.08, 17.007], [-0.304, 5.164, 17.063], [-5.79, 3.638, 18.414], [-5.794, 0.551, 18.417], [-1.426, 2.086, 18.431], [-1.434, 5.168, 18.448], [-8.247, 3.635, 18.781], [-3.889, 5.18, 18.78], [-8.251, 0.54, 18.792], [-3.876, 2.09, 18.792], [-6.337, 5.182, 19.112], [-6.338, 2.092, 19.127], [-1.985, 3.63, 19.12], [-1.976, 0.541, 19.127], [-3.08, 0.544, 20.584], [-3.079, 3.632, 20.592], [-7.45, 2.09, 20.583], [-7.447, 5.178, 20.582], [-5.54, 3.635, 20.941], [-5.542, 0.544, 20.932], [-1.164, 5.176, 20.936], [-1.164, 2.086, 20.939], [-3.625, 2.086, 21.29], [-3.63, 5.179, 21.293], [-7.996, 3.633, 21.292], [-8.001, 0.544, 21.29], [-4.732, 2.088, 22.742], [-4.726, 5.181, 22.743], [-0.357, 3.634, 22.735], [-0.356, 0.544, 22.738], [-7.196, 5.177, 23.087], [-7.194, 2.09, 23.086], [-2.822, 0.541, 23.098], [-2.822, 3.633, 23.089], [-5.278, 3.633, 23.45], [-5.28, 0.542, 23.447], [-0.913, 5.177, 23.434], [-0.904, 2.09, 23.442]]}}, {"contact_face": "(10-10)", "contact_strains_percent": [-1.5, -5.8], "area_angstrom2": 81.0, "formula": "Al43B80Hf48Sb45", "electron_barrier_eV": 0.78, "hole_barrier_eV": 0.8, "interface_energy_J_per_m2": 1.91, "k_mesh": [4, 2, 1], "largest_force_eV_per_angstrom": 0.103, "relaxation_settled": true, "thickest_mixed_layer_angstrom": 0.0, "contact_atoms": 128, "contact_atoms_over_3.6_angstrom_from_the_semiconductors": 96, "structure_from_the_learned_potential": {"lattice_angstrom": [[0.0, 6.18, 0.0], [-13.11, 0.0, 0.0], [6.506, 1.594, 46.958]], "species": ["Hf", "Hf", "Hf", "Hf", "Hf", "Hf", "Hf", "Hf", "B", "B", "B", "B", "B", "B", "B", "B", "B", "B", "B", "B", "B", "B", "B", "B", "Hf", "Hf", "Hf", "Hf", "Hf", "Hf", "Hf", "Hf", "Al", "Al", "Al", "Al", "Sb", "Sb", "Sb", "Sb", "Sb", "Al", "Sb", "Al", "Sb", "Al", "Sb", "Al", "Sb", "Sb", "Al", "Al", "Sb", "Al", "Sb", "Al", "Al", "Sb", "Al", "Al", "Al", "Sb", "Sb", "Sb", "Al", "Al", "Al", "Sb", "Sb", "Sb", "Al", "Al", "Al", "Sb", "Sb", "Sb", "Al", "Al", "Al", "Sb", "Sb", "Sb", "Al", "Al", "Al", "Sb", "Sb", "Sb", "Al", "Al", "Al", "Sb", "Sb", "Sb", "Sb", "Al", "Al", "Sb", "Sb", "Al", "Sb", "Sb", "Al", "Al", "Al", "Sb", "Al", "Sb", "Sb", "Al", "Sb", "Al", "Sb", "Sb", "Sb", "Sb", "Sb", "Al", "Al", "Al", "Hf", "Hf", "Hf", "Hf", "Hf", "Hf", "Hf", "Hf", "B", "B", "B", "B", "B", "B", "B", "B", "B", "B", "B", "B", "B", "B", "B", "B", "Hf", "Hf", "Hf", "Hf", "Hf", "Hf", "Hf", "Hf", "B", "B", "B", "B", "B", "B", "B", "B", "B", "B", "B", "B", "B", "B", "B", "B", "Hf", "Hf", "Hf", "Hf", "Hf", "Hf", "Hf", "Hf", "B", "B", "B", "B", "B", "B", "B", "B", "B", "B", "B", "B", "B", "B", "B", "B", "Hf", "Hf", "Hf", "Hf", "Hf", "Hf", "Hf", "Hf", "B", "B", "B", "B", "B", "B", "B", "B", "B", "B", "B", "B", "B", "B", "B", "B"], "cartesian_positions_angstrom": [[-11.421, 5.108, -19.317], [-1.588, 5.108, -19.317], [-8.14, 5.106, -19.32], [-4.869, 5.106, -19.32], [-4.869, 2.015, -19.312], [-8.141, 2.015, -19.311], [-1.586, 2.017, -19.294], [-11.423, 2.017, -19.293], [-9.775, 3.56, -18.384], [-3.233, 3.56, -18.385], [-3.236, 0.47, -18.382], [-9.773, 0.47, -18.381], [-6.505, 3.562, -18.38], [-6.505, 0.466, -18.379], [-13.06, 3.562, -18.361], [-13.06, 0.473, -18.359], [-3.235, 5.104, -17.554], [-9.771, 5.104, -17.553], [-13.059, 5.108, -17.546], [-6.503, 5.103, -17.551], [-6.502, 2.015, -17.53], [-3.234, 2.015, -17.524], [-9.771, 2.015, -17.522], [-13.058, 2.017, -17.454], [-11.395, 0.447, -16.523], [-1.619, 0.449, -16.521], [-11.404, 3.596, -16.522], [-1.606, 3.594, -16.52], [-4.865, 3.553, -16.521], [-8.145, 3.554, -16.519], [-4.878, 0.471, -16.505], [-8.133, 0.471, -16.502], [-13.055, 2.015, -14.852], [-9.863, 2.038, -14.588], [-3.166, 2.042, -14.581], [-6.506, 2.045, -14.574], [-13.064, 5.122, -14.424], [-3.336, 5.104, -14.394], [-9.681, 5.1, -14.394], [-6.498, 5.041, -14.371], [-10.871, 1.664, -12.019], [0.012, 0.135, -11.998], [-2.222, 1.646, -12.005], [-4.288, 6.116, -11.951], [-6.545, 1.438, -11.952], [-8.814, 6.13, -11.945], [0.007, 4.69, -9.863], [-6.554, 3.045, -9.824], [-4.377, 4.58, -9.802], [-8.726, 4.587, -9.796], [-2.165, 3.133, -9.811], [-10.935, 3.133, -9.81], [-2.172, 1.547, -7.656], [-4.362, 6.181, -7.644], [-10.93, 1.547, -7.656], [0.002, 6.184, -7.64], [-8.743, 6.184, -7.639], [-6.55, 1.528, -7.635], [-10.925, 3.09, -5.463], [-6.555, 3.09, -5.463], [-2.185, 3.09, -5.463], [-13.11, 4.635, -5.463], [-8.74, 4.635, -5.463], [-4.37, 4.635, -5.463], [-8.74, 0.0, -3.278], [-4.37, 0.0, -3.278], [-13.11, 0.0, -3.278], [-10.925, 1.545, -3.278], [-6.555, 1.545, -3.278], [-2.185, 1.545, -3.278], [-6.555, 3.09, -1.092], [-2.185, 3.09, -1.092], [-10.925, 3.09, -1.092], [-8.74, 4.635, -1.092], [-4.37, 4.635, -1.092], [0.0, 4.635, -1.092], [-4.37, 0.0, 1.092], [-13.11, 0.0, 1.092], [-8.74, 0.0, 1.092], [-6.555, 1.545, 1.092], [-2.185, 1.545, 1.092], [-10.925, 1.545, 1.092], [-2.185, 3.09, 3.278], [-10.925, 3.09, 3.278], [-6.555, 3.09, 3.278], [-4.37, 4.635, 3.278], [0.0, 4.635, 3.278], [-8.74, 4.635, 3.278], [-13.11, 0.0, 5.463], [-8.74, 0.0, 5.463], [-4.37, 0.0, 5.463], [-2.185, 1.545, 5.463], [-10.925, 1.545, 5.463], [-6.555, 1.545, 5.463], [-0.002, 4.608, 7.623], [-2.2, 3.101, 7.633], [-10.917, 3.102, 7.633], [-4.394, 4.639, 7.66], [-8.72, 4.641, 7.662], [-6.559, 3.069, 7.664], [-2.16, 1.479, 9.772], [-10.962, 1.481, 9.774], [-4.388, 0.058, 9.806], [-8.736, 0.061, 9.809], [-0.006, 6.11, 9.812], [-6.559, 1.615, 9.925], [-2.2, 2.972, 11.945], [-8.924, 4.705, 11.959], [-4.196, 4.707, 11.96], [-10.926, 2.969, 11.95], [-0.006, 4.539, 11.97], [-6.561, 3.36, 12.021], [-13.104, 1.984, 14.413], [-3.158, 2.048, 14.424], [-9.945, 2.051, 14.424], [-6.553, 2.116, 14.451], [-6.558, 5.197, 14.527], [-9.865, 5.172, 14.567], [-3.244, 5.171, 14.568], [-13.108, 5.165, 14.599], [-1.629, 3.606, 16.543], [-11.481, 3.606, 16.543], [-4.906, 0.541, 16.556], [-8.204, 0.541, 16.556], [-4.898, 3.605, 16.557], [-8.212, 3.605, 16.558], [-1.64, 0.508, 16.561], [-11.471, 0.509, 16.562], [-9.833, 5.154, 17.568], [-3.274, 5.154, 17.568], [-13.109, 5.152, 17.57], [-6.554, 5.158, 17.571], [-3.274, 2.064, 17.587], [-9.834, 2.064, 17.588], [-6.554, 2.067, 17.589], [-13.11, 2.06, 17.592], [-6.553, 3.612, 18.416], [-6.554, 0.52, 18.418], [-9.835, 3.608, 18.422], [-13.109, 3.603, 18.423], [-3.272, 3.608, 18.422], [-9.832, 0.519, 18.425], [-13.109, 0.518, 18.426], [-3.275, 0.519, 18.425], [-8.193, 5.156, 19.349], [-4.916, 5.156, 19.349], [-1.638, 5.154, 19.353], [-11.471, 5.154, 19.353], [-11.471, 2.064, 19.36], [-1.638, 2.064, 19.36], [-4.916, 2.067, 19.361], [-8.192, 2.067, 19.361], [-9.83, 0.519, 20.31], [-6.553, 0.519, 20.312], [-3.276, 0.518, 20.31], [-13.108, 0.518, 20.31], [-9.83, 3.612, 20.31], [-6.553, 3.614, 20.312], [-3.276, 3.612, 20.31], [-13.108, 3.61, 20.31], [-9.83, 5.154, 21.205], [-6.553, 5.155, 21.206], [-3.276, 5.154, 21.205], [-13.108, 5.154, 21.205], [-9.83, 2.064, 21.207], [-6.553, 2.065, 21.208], [-3.276, 2.064, 21.207], [-13.108, 2.064, 21.207], [-8.192, 3.612, 22.126], [-4.916, 3.612, 22.126], [-1.638, 3.611, 22.124], [-11.47, 3.611, 22.124], [-8.192, 0.521, 22.125], [-4.916, 0.521, 22.125], [-1.638, 0.52, 22.124], [-11.47, 0.52, 22.124], [-9.83, 5.155, 23.05], [-6.553, 5.155, 23.053], [-3.277, 5.155, 23.05], [-13.108, 5.155, 23.048], [-9.83, 2.065, 23.05], [-6.553, 2.066, 23.053], [-3.277, 2.065, 23.05], [-13.108, 2.065, 23.048], [-9.829, 3.61, 23.956], [-6.553, 3.61, 23.958], [-3.277, 3.61, 23.956], [-13.108, 3.609, 23.953], [-9.829, 0.519, 23.956], [-6.553, 0.52, 23.959], [-3.277, 0.519, 23.956], [-13.108, 0.519, 23.953], [-8.192, 2.067, 24.879], [-4.916, 2.067, 24.88], [-1.638, 2.066, 24.874], [-11.47, 2.066, 24.874], [-8.192, 5.156, 24.879], [-4.916, 5.156, 24.88], [-1.638, 5.156, 24.874], [-11.47, 5.156, 24.874], [-9.83, 3.61, 25.8], [-6.553, 3.61, 25.805], [-3.276, 3.61, 25.8], [-13.108, 3.61, 25.796], [-9.83, 0.52, 25.797], [-6.553, 0.52, 25.805], [-3.276, 0.52, 25.798], [-13.108, 0.52, 25.794], [-9.83, 2.067, 26.694], [-6.553, 2.07, 26.704], [-3.275, 2.067, 26.695], [-13.108, 2.065, 26.691], [-9.83, 5.152, 26.694], [-6.553, 5.15, 26.704], [-3.275, 5.152, 26.694], [-13.108, 5.153, 26.69]]}, "structure_relaxed_in_r2scan": {"lattice_angstrom": [[0.0, 6.18, 0.0], [-13.11, 0.0, 0.0], [6.507, 1.605, 47.024]], "species": ["Hf", "Hf", "Hf", "Hf", "Hf", "Hf", "Hf", "Hf", "B", "B", "B", "B", "B", "B", "B", "B", "B", "B", "B", "B", "B", "B", "B", "B", "Hf", "Hf", "Hf", "Hf", "Hf", "Hf", "Hf", "Hf", "Al", "Al", "Al", "Al", "Sb", "Sb", "Sb", "Sb", "Sb", "Al", "Sb", "Al", "Sb", "Al", "Sb", "Al", "Sb", "Sb", "Al", "Al", "Sb", "Al", "Sb", "Al", "Al", "Sb", "Al", "Al", "Al", "Sb", "Sb", "Sb", "Al", "Al", "Al", "Sb", "Sb", "Sb", "Al", "Al", "Al", "Sb", "Sb", "Sb", "Al", "Al", "Al", "Sb", "Sb", "Sb", "Al", "Al", "Al", "Sb", "Sb", "Sb", "Al", "Al", "Al", "Sb", "Sb", "Sb", "Sb", "Al", "Al", "Sb", "Sb", "Al", "Sb", "Sb", "Al", "Al", "Al", "Sb", "Al", "Sb", "Sb", "Al", "Sb", "Al", "Sb", "Sb", "Sb", "Sb", "Sb", "Al", "Al", "Al", "Hf", "Hf", "Hf", "Hf", "Hf", "Hf", "Hf", "Hf", "B", "B", "B", "B", "B", "B", "B", "B", "B", "B", "B", "B", "B", "B", "B", "B", "Hf", "Hf", "Hf", "Hf", "Hf", "Hf", "Hf", "Hf", "B", "B", "B", "B", "B", "B", "B", "B", "B", "B", "B", "B", "B", "B", "B", "B", "Hf", "Hf", "Hf", "Hf", "Hf", "Hf", "Hf", "Hf", "B", "B", "B", "B", "B", "B", "B", "B", "B", "B", "B", "B", "B", "B", "B", "B", "Hf", "Hf", "Hf", "Hf", "Hf", "Hf", "Hf", "Hf", "B", "B", "B", "B", "B", "B", "B", "B", "B", "B", "B", "B", "B", "B", "B", "B"], "cartesian_positions_angstrom": [[-11.419, 5.091, -19.354], [-1.59, 5.091, -19.352], [-8.139, 5.09, -19.341], [-4.87, 5.09, -19.339], [-4.872, 2.0, -19.332], [-8.137, 2.0, -19.333], [-1.595, 2.001, -19.334], [-11.415, 2.001, -19.335], [-9.777, 3.544, -18.402], [-3.232, 3.544, -18.399], [-3.235, 0.455, -18.396], [-9.774, 0.455, -18.398], [-6.505, 3.543, -18.377], [-6.504, 0.456, -18.379], [-13.06, 3.546, -18.402], [-13.06, 0.459, -18.403], [-3.224, 5.088, -17.565], [-9.785, 5.088, -17.57], [-13.059, 5.092, -17.585], [-6.506, 5.089, -17.544], [-6.505, 1.999, -17.51], [-3.234, 2.0, -17.516], [-9.775, 2.001, -17.517], [-13.06, 2.004, -17.485], [-11.408, 0.426, -16.564], [-1.6, 0.427, -16.559], [-11.413, 3.582, -16.566], [-1.595, 3.58, -16.563], [-4.859, 3.554, -16.527], [-8.152, 3.554, -16.53], [-4.87, 0.436, -16.517], [-8.14, 0.437, -16.52], [-13.051, 1.999, -14.813], [-9.861, 2.026, -14.6], [-3.158, 2.028, -14.591], [-6.506, 2.036, -14.575], [-13.067, 5.119, -14.438], [-3.369, 5.109, -14.333], [-9.647, 5.112, -14.345], [-6.5, 4.996, -14.28], [-10.856, 1.681, -12.02], [0.01, 0.148, -11.993], [-2.245, 1.659, -12.003], [-4.32, 6.147, -11.91], [-6.547, 1.499, -11.941], [-8.788, 6.163, -11.904], [0.008, 4.701, -9.853], [-6.548, 3.085, -9.816], [-4.375, 4.605, -9.773], [-8.721, 4.609, -9.777], [-2.17, 3.145, -9.805], [-10.926, 3.146, -9.805], [-2.171, 1.556, -7.652], [-4.365, 6.2, -7.631], [-10.932, 1.556, -7.652], [0.003, 6.191, -7.634], [-8.74, 6.198, -7.631], [-6.553, 1.545, -7.638], [-10.925, 3.09, -5.463], [-6.555, 3.09, -5.463], [-2.185, 3.09, -5.463], [-13.11, 4.635, -5.463], [-8.74, 4.635, -5.463], [-4.37, 4.635, -5.463], [-8.74, 0.0, -3.278], [-4.37, 0.0, -3.278], [-13.11, 0.0, -3.278], [-10.925, 1.545, -3.278], [-6.555, 1.545, -3.278], [-2.185, 1.545, -3.278], [-6.555, 3.09, -1.092], [-2.185, 3.09, -1.092], [-10.925, 3.09, -1.092], [-8.74, 4.635, -1.092], [-4.37, 4.635, -1.092], [0.0, 4.635, -1.092], [-4.37, 0.0, 1.092], [-13.11, 0.0, 1.092], [-8.74, 0.0, 1.092], [-6.555, 1.545, 1.092], [-2.185, 1.545, 1.092], [-10.925, 1.545, 1.092], [-2.185, 3.09, 3.278], [-10.925, 3.09, 3.278], [-6.555, 3.09, 3.278], [-4.37, 4.635, 3.278], [0.0, 4.635, 3.278], [-8.74, 4.635, 3.278], [-13.11, 0.0, 5.463], [-8.74, 0.0, 5.463], [-4.37, 0.0, 5.463], [-2.185, 1.545, 5.463], [-10.925, 1.545, 5.463], [-6.555, 1.545, 5.463], [-0.002, 4.622, 7.615], [-2.191, 3.114, 7.621], [-10.922, 3.114, 7.621], [-4.386, 4.642, 7.647], [-8.728, 4.643, 7.648], [-6.557, 3.087, 7.645], [-2.155, 1.51, 9.745], [-10.96, 1.51, 9.747], [-4.369, 0.074, 9.782], [-8.746, 0.075, 9.783], [-0.002, 6.149, 9.786], [-6.557, 1.608, 9.868], [-2.173, 3.025, 11.896], [-8.92, 4.737, 11.939], [-4.195, 4.737, 11.938], [-10.944, 3.024, 11.899], [-0.003, 4.607, 11.948], [-6.558, 3.389, 11.908], [-13.108, 1.965, 14.323], [-3.13, 2.057, 14.342], [-9.978, 2.058, 14.34], [-6.555, 2.134, 14.362], [-6.556, 5.245, 14.443], [-9.876, 5.172, 14.56], [-3.232, 5.172, 14.557], [-13.109, 5.166, 14.594], [-1.637, 3.575, 16.545], [-11.469, 3.575, 16.545], [-4.92, 0.523, 16.595], [-8.186, 0.523, 16.596], [-4.92, 3.598, 16.581], [-8.185, 3.597, 16.582], [-1.639, 0.519, 16.554], [-11.467, 0.52, 16.554], [-9.83, 5.146, 17.544], [-3.275, 5.146, 17.544], [-13.108, 5.141, 17.529], [-6.553, 5.148, 17.606], [-3.284, 2.055, 17.584], [-9.822, 2.055, 17.583], [-6.553, 2.056, 17.607], [-13.108, 2.052, 17.576], [-6.553, 3.604, 18.451], [-6.553, 0.513, 18.454], [-9.832, 3.602, 18.417], [-13.108, 3.599, 18.406], [-3.274, 3.602, 18.417], [-9.83, 0.51, 18.419], [-13.108, 0.507, 18.404], [-3.275, 0.51, 18.419], [-8.197, 5.148, 19.379], [-4.909, 5.148, 19.379], [-1.631, 5.146, 19.354], [-11.474, 5.146, 19.353], [-11.47, 2.055, 19.365], [-1.635, 2.055, 19.365], [-4.91, 2.058, 19.381], [-8.195, 2.058, 19.381], [-9.836, 0.508, 20.319], [-6.553, 0.51, 20.332], [-3.27, 0.508, 20.319], [-13.108, 0.507, 20.312], [-9.835, 3.606, 20.318], [-6.553, 3.606, 20.33], [-3.27, 3.606, 20.318], [-13.108, 3.605, 20.311], [-9.833, 5.148, 21.211], [-6.553, 5.149, 21.222], [-3.272, 5.148, 21.212], [-13.108, 5.147, 21.205], [-9.834, 2.058, 21.209], [-6.553, 2.058, 21.222], [-3.271, 2.058, 21.209], [-13.108, 2.057, 21.202], [-8.194, 3.604, 22.154], [-4.911, 3.604, 22.154], [-1.634, 3.604, 22.147], [-11.471, 3.604, 22.147], [-8.195, 0.513, 22.156], [-4.91, 0.513, 22.156], [-1.634, 0.513, 22.15], [-11.471, 0.513, 22.15], [-9.832, 5.149, 23.077], [-6.553, 5.149, 23.078], [-3.273, 5.149, 23.076], [-13.108, 5.148, 23.073], [-9.832, 2.06, 23.076], [-6.553, 2.059, 23.078], [-3.273, 2.06, 23.076], [-13.108, 2.059, 23.073], [-9.832, 3.604, 23.975], [-6.553, 3.605, 23.976], [-3.273, 3.604, 23.975], [-13.108, 3.604, 23.971], [-9.832, 0.514, 23.976], [-6.553, 0.514, 23.978], [-3.273, 0.514, 23.976], [-13.108, 0.514, 23.972], [-8.194, 2.061, 24.902], [-4.912, 2.061, 24.902], [-1.633, 2.059, 24.9], [-11.471, 2.059, 24.9], [-8.194, 5.148, 24.903], [-4.912, 5.148, 24.903], [-1.633, 5.149, 24.9], [-11.472, 5.149, 24.9], [-9.835, 3.605, 25.84], [-6.553, 3.606, 25.837], [-3.27, 3.605, 25.839], [-13.107, 3.605, 25.842], [-9.834, 0.515, 25.84], [-6.553, 0.516, 25.84], [-3.271, 0.515, 25.839], [-13.107, 0.514, 25.842], [-9.834, 2.064, 26.733], [-6.553, 2.07, 26.732], [-3.271, 2.065, 26.732], [-13.107, 2.063, 26.734], [-9.834, 5.145, 26.734], [-6.553, 5.143, 26.733], [-3.271, 5.145, 26.733], [-13.107, 5.146, 26.734]]}}], "notes_on_the_results": {"notes": ["the search could add or remove atoms at the chemical potentials given, as if from a reservoir, and the interface energy includes what that gained; had the two crystals been their only source, with pure elements left over, the same cells would give 2.99 J/m², or less if those elements reacted in turn"]}, "run_times": ["structure search with the learned potential PET-MAD, 2 runs (127 to 216 atoms): 485 to 724 s each on 16 vCPUs (Intel Xeon).", "r²SCAN relaxation in our DFT code, 2 runs (127 to 216 atoms): 115 to 322 s each on 16 vCPUs (AMD EPYC).", "r²SCAN single point in our DFT code (127 atoms): 410 s on 16 vCPUs (AMD EPYC).", "r²SCAN single point in our DFT code (216 atoms): 577 s on 16 vCPUs (AMD EPYC)."]}